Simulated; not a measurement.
{"formula": "Zr2TiAgC", "space_group": "P4/mmm", "property": "relaxed structure and formation energy", "method": {"name": "r²SCAN", "program": "dft", "known_error": "On alloys and other crystals with few anions or none in our tests, it missed measured formation enthalpies by 0.05 eV per atom and volumes by 1.5% on average. Its competing phases and elements may have used any of our builds. Put on one zero, their energies agreed within 0.13 meV per atom in nine of ten, but about one magnetic run in fifty ended in another state."}, "notes": ["A learned potential took the relaxation's first steps, and DFT finished it. No distortion of lower symmetry was looked for, except any that an order of spins or orbitals brings, so the crystal may be unstable against one.", "The hull is built from a list of measured and predicted phases of these elements, in the same method. Most of those were relaxed by a learned potential and then loosely by DFT, which in a few left the potential's cell as it was.", "In our tests the cohesive energies of 22 transition metals missed by 0.4 eV per atom on average, and a compound carries its elements' errors in proportion.", "The states at the Fermi level are averaged over about 0.1 eV.", "Our list of phases has no other structure of this formula, so none was compared."], "values": {"formation_energy_eV_per_atom": -0.406, "energy_above_hull_meV_per_atom": 97, "cohesive_energy_eV_per_atom": 5.72, "band_gap_eV": 0.0, "states_at_fermi_level_per_eV_per_atom": 0.53, "unenhanced_sommerfeld_coefficient_mJ_per_K2_per_mol_of_atoms": 1.24, "density_g_per_cm3": 6.72, "volume_Å3_per_atom": 17.31, "magnetic_order": "none", "dimensions_of_bonding": 3, "is_polar": false, "nearest_neighbours_Å": {"Ti–C": 2.11, "Zr–C": 2.27, "Zr–Ag": 3.09}, "neighbours": {"Zr": "2 C at 2.27 Å (180° apart), 4 Ti at 3.09 Å, 4 Ag at 3.09 Å and 4 Zr at 3.20 Å", "Ti": "2 C at 2.11 Å (180° apart), 8 Zr at 3.09 Å and 4 Ag at 3.20 Å", "Ag": "8 Zr at 3.09 Å and 4 Ti at 3.20 Å [cuboctahedron]", "C": "2 Ti at 2.11 Å and 4 Zr at 2.27 Å [CTi₂Zr₄ octahedron]"}, "lowest_mixture_of_other_formulas": [{"formula": "Ti3C2", "space_group": "Fddd", "share_of_atoms": 0.333, "formation_energy_eV_per_atom": -0.903, "structure_is_from": "Alexandria"}, {"formula": "Zr2Ag", "space_group": "I4/mmm", "share_of_atoms": 0.3, "formation_energy_eV_per_atom": -0.097, "structure_is_from": "the Materials Project"}, {"formula": "ZrAg", "space_group": "P4/nmm", "share_of_atoms": 0.2, "formation_energy_eV_per_atom": -0.123, "structure_is_from": "the Materials Project"}, {"formula": "Zr3C2", "space_group": "Fddd", "share_of_atoms": 0.167, "formation_energy_eV_per_atom": -0.885, "structure_is_from": "OQMD"}], "energy_above_that_mixture_meV_per_atom": 97}, "structure": {"cell": {"a": 4.531, "c": 4.216}, "sites": [["Zr", "2e", 0, 0.5, 0.5], ["Ti", "1a", 0, 0, 0], ["Ag", "1c", 0.5, 0.5, 0], ["C", "1b", 0, 0, 0.5]], "relaxed_in": "r²SCAN", "before_relaxation": {"source": "a calculated one from the Alexandria database", "space_group": "P4/mmm", "cell": {"a": 4.552, "c": 4.235}, "sites": [["Zr", "2e", 0, 0.5, 0.5], ["Ti", "1a", 0, 0, 0], ["Ag", "1c", 0.5, 0.5, 0], ["C", "1b", 0, 0, 0.5]]}}, "notes_on_the_results": {"notes": ["The formation energy is relative to ω-Zr (lower in r²SCAN than its usual form), ω-Ti (lower in r²SCAN than its usual form), fcc Ag and graphite.", "No lower state came from starting with parallel or opposed spins."]}, "run_times": {"relaxation_and_ground_state": ["The learned potential PET-MAD, first guess at the structure, which DFT may not use (5 atoms): 11 s on 4 vCPUs (AMD EPYC).", "r²SCAN single point, 12 runs: from 4 s (5 atoms, 384 k-points, light settings) to 14 s (5 atoms, 360 k-points, spin-polarised, light settings) on 4 vCPUs, summing to 1.9 min.", "r²SCAN relaxation (5 atoms, 432 k-points, 5 steps): 7 s on 4 vCPUs (AMD EPYC).", "r²SCAN single point with band energies (5 atoms, 490 k-points, bands at 229 k-points): 11 s on 4 vCPUs (Intel Xeon).", "Together these used 9.5 vCPU-minutes."]}}